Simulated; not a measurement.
{"step": "CHNH2* → CNH2* + H*", "face": "Ir(111)", "about": "Part of a network of reactions for the thermal atomic layer deposition of Ir on itself. The slab was cut from the crystal at rev-vdW-DF2's lattice (a = 3.859 Å), and is 11.1 Å thick, with its lowest 67% of atoms held. In rev-vdW-DF2's tests of this slab with Cl, CO and an adatom, a finer k-mesh than the energies' moved an energy of adsorption by up to 0.02 eV (1.0%), a wider cell (where the site was the same) by 0.05 eV (2.3%), and more held layers by 0.06 eV (2.9%), where the percentages are of those energies' mean size.", "method": "Plane-wave PAW DFT in our DFT code. rev-vdW-DF2 made the structures and vibrations, from starts that learned potentials proposed, and r²SCAN+rVV10, optB88-vdW and RPBE are single points on those structures. optB88-vdW is close kin to rev-vdW-DF2, so their agreement shows little, and RPBE has no dispersion, so it binds large fragments too weakly. A star marks what is adsorbed. Each fragment is alone in its cell on a clean face, where a film that grows is crowded and rough. Energies are electronic, with no zero-point energy unless they say so. The slab is Ir96, with its lowest 64 atoms held, in a cell of 1.03 nm² by 27.5 Å, with a dipole correction. Its k-mesh is 2×2 shifted for structures and 3×3 shifted for energies, which are extrapolated from a Gaussian smearing of 0.2 eV. Each energy had a search for lower electronic states. rev-vdW-DF2's also tested for a magnet, and the other methods have spin only where it found one. Wavenumbers are with the slab held still, so by the reduced mass the stretch of a bond to one of its atoms is too low, by up to about half where that atom is much the lighter. Reactants and products are each at their lowest found, and apart, from runs that aren't among those timed here. Atoms count as bonded within 1.22 times the sum of their covalent radii plus 0.1 Å, and hollows of different stacking aren't told apart.", "search": "The learned potential PET-MAD began 18 scans and 40 guesses with the bonds half made, and refined the lowest, which it also tried at 24 other places. Another learned potential climbed from 32 copies of the lowest tops. DFT tried 3 of the lowest paths, and a lower one may exist. Moves between sites and conformers are taken to be faster than the step. One calculator jumped between all these structures, which is the likely cause of any warning on its trajectory's energy.", "known_errors": ["Against 15 barriers of small molecules on Ru, Rh, Ir and NiAl, derived from measurements (three are those of functionals that match molecular beams, one of them RPBE), the mean absolute error was 0.41 eV (46% of the mean size) in rev-vdW-DF2, 0.50 (55%) in r²SCAN+rVV10, 0.35 (39%) in optB88-vdW and 0.16 (18%) in RPBE. On average rev-vdW-DF2 put the 7 from the gas 0.56 eV (77%) too low, the 5 splittings on the surface 0.29 eV (31%) too low and the 3 recombinations 0.28 eV (22%) too high. In rev-vdW-DF2, 29 differences between them of over 0.2 eV (0.87 on average) were 58% off, and 86% had the right sign. So rev-vdW-DF2 missed our pass mark (0.2 eV and 25%, with differences under 50% off and 85% right in sign). RPBE met it. Trends between faces are barely tested. No measured case had a halogen, a precursor or a large ligand, or was on Mo or a silicide.", "A random 162 steps were searched again on PET-MAD alone, about three times as hard and from another seed. In rev-vdW-DF2 its top was over 0.1 eV lower (about 14% of a typical barrier) in 24, and that much higher in 11. Only 10 of the lower ones were converged saddles that lead to the products, and those were at most 0.5 eV lower.", "As a test of the program alone, VASP made r²SCAN+rVV10 single points on the same structures for 1099 steps of smaller fragments without spin. Its barriers differed from our DFT code's by a mean 0.004 eV (0.6% of their mean size), and by at most 0.03."], "outcome": "The top is a saddle that was converged on DFT's forces, with a negative curvature along its mode. DFT relaxations from its two sides gave the structures before and after it. Those could stop at 0.05 eV/Å, so either may be a shelf and no true minimum.", "top_above_the_reactants_eV": {"rev-vdW-DF2": 0.86, "r²SCAN+rVV10": 0.93, "optB88-vdW": 0.87, "RPBE": 0.74, "range": "0.19 eV, 22% of their mean size (0.07 eV without RPBE)"}, "reaction_energy_eV": {"rev-vdW-DF2": -0.24, "r²SCAN+rVV10": -0.26, "optB88-vdW": -0.22, "RPBE": -0.33, "range": "0.11 eV, 42% of their mean size (0.04 eV without RPBE)", "signs": "agree"}, "rates": {"about": "By transition-state theory, at kT/h over the highest in free energy of the top and the two sides, with no tunnelling, diffusion or count of equivalent paths. Where two fragments meet, a constant is per site, and is to be multiplied by both coverages. The adsorbate's atoms vibrate harmonically on a rigid slab, with imaginary modes and those under 50 cm⁻¹ raised to that, which understates the entropy of what is loosely bound.", "°C": [200, 300, 400], "forward": {"rev-vdW-DF2_zero_point_change_to_the_top_eV": -0.13, "rev-vdW-DF2_prefactor_over_the_top_at_300_°C_per_s": "5.3e+13", "log10_rate_constant_per_s": {"rev-vdW-DF2": [5.7, 7.2, 8.3], "r²SCAN+rVV10": [5.1, 6.7, 7.8], "optB88-vdW": [5.7, 7.2, 8.3], "RPBE": [7.0, 8.3, 9.2], "range": [1.9, 1.6, 1.4], "range_without_RPBE": [0.6, 0.5, 0.5]}}, "backward": {"rev-vdW-DF2_zero_point_change_to_the_top_eV": 0.06, "rev-vdW-DF2_prefactor_over_the_top_at_300_°C_per_s": "2.7e+12", "log10_rate_constant_per_s": {"rev-vdW-DF2": [0.1, 2.2, 3.7], "r²SCAN+rVV10": [-0.8, 1.5, 3.1], "optB88-vdW": [0.3, 2.4, 3.9], "RPBE": [0.4, 2.5, 3.9], "range": [1.2, 1.0, 0.8], "range_without_RPBE": [1.1, 0.9, 0.8]}}}, "in_rev-vdW-DF2": {"apart": {"CHNH2*": "C to 2 Ir; N to 1 Ir", "CNH2*": "C to 3 Ir", "H*": "H to 1 Ir"}, "along_the_path": {"before": {"eV_against_the_top_on_the_structures_mesh": -0.17, "parting_C1–H2_Å": 1.1, "bonded": "C to 2 Ir"}, "top": {"eV_against_the_top_on_the_structures_mesh": 0.0, "parting_C1–H2_Å": 1.18, "bonded": "C to 3 Ir; H to 1 Ir"}, "after": {"eV_against_the_top_on_the_structures_mesh": -1.01, "parting_C1–H2_Å": 2.4, "bonded": "C to 3 Ir; H to 1 Ir"}}, "at_the_top": {"bonds_to_the_slab_Å": {"C1–Ir(s)": [2.07, 2.12, 2.41], "H2–Ir(s)": [1.93]}, "own_bonds_Å": {"C1–H2": 1.18, "C1–N3": 1.38, "N3–H4": 1.02, "N3–H5": 1.02}, "bader_charge_e": -0.04, "bader_charges_e": {"C1": 0.2, "H2": -0.01, "N3": -1.04, "H4": 0.41, "H5": 0.4}, "work_function_eV": {"clean": 5.75, "with_it": 4.83}, "d_band_centre_of_the_bonded_atoms_when_clean_eV": -2.13, "largest_move_of_a_slab_atom_Å": 0.1, "wavenumbers_cm-1": "106i 116 200 269 305 394 446 746 1069 1189 1451 1563 2053 3399 3522", "structure_Å": "C1 0.00 0.00 1.56; H2 -1.04 -0.51 1.81; N3 0.53 0.26 2.80; H4 1.43 0.73 2.83; H5 -0.09 0.43 3.59; Ir(s) -1.62 -0.90 0.01; Ir(s) 1.16 -0.89 0.10; Ir(s) -0.23 1.51 0.10"}}, "run_times": ["a search for a fragment's poses with the learned potential PET-MAD (101 atoms): 193 s on 16 vCPUs (AMD EPYC).", "a search for a step's saddles with the learned potential PET-MAD (101 atoms): 1,379 s on 16 vCPUs (AMD EPYC).", "rev-vdW-DF2 search for a saddle and its ends in our DFT code, with the learned potential PET-MAD choosing the steps, 2 runs (101 atoms): 971 to 1,217 s each on 16 vCPUs (AMD EPYC).", "rev-vdW-DF2 relaxation of a slab in our DFT code (96 atoms): 58 s on 16 vCPUs (AMD EPYC).", "rev-vdW-DF2 single point on a slab in our DFT code, with a search for lower electronic states, 3 runs (96 to 101 atoms): 30 to 494 s each on 16 vCPUs (AMD EPYC).", "r²SCAN+rVV10 single point on a slab in our DFT code, with a search for lower electronic states, 2 runs (96 to 101 atoms): 206 to 403 s each on 16 vCPUs (AMD EPYC).", "optB88-vdW single point on a slab in our DFT code, with a search for lower electronic states, 2 runs (96 to 101 atoms): 52 to 75 s each on 16 vCPUs (AMD EPYC).", "RPBE single point on a slab in our DFT code, with a search for lower electronic states, 2 runs (96 to 101 atoms): 39 to 69 s each on 16 vCPUs (AMD EPYC).", "searches for saddles and their ends with a learned potential, and not DFT (101 atoms): 33 s on one shared H100.", "rev-vdW-DF2 force constants of an adsorbate by finite differences in our DFT code (101 atoms): 798 s on 16 vCPUs (AMD EPYC)."]}